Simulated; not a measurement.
{"formula": "BaRhIr2Ga4", "space_group": "R-3m", "property": "orbital make-up of the electronic states", "method": {"name": "r²SCAN, with Löwdin's projections of the states", "program": "our DFT code", "known_error": "In our tests on 61 crystals, our DFT code and VASP agreed within 0.05 eV on a centre and 1 point on a share nine times in ten, but another choice of orbitals often changes a share by 10 to 60% of itself, and typically moves a centre by 0.1 eV, or by 0.3 for an early metal's d and 0.7 for a metal's p."}, "notes": ["Our DFT code projects the states on free atoms' orbitals, made orthogonal by Löwdin's method, and our own script averages over energy, so counts and shares are approximate.", "A shell's centre is the mean energy of the middle 80% of its filled states, over all its element's atoms, and its marks are the means around their 10% and 90% points. Its count includes its share of the bonds, so a formally empty shell has one too.", "Energies are from the Fermi level, and states are counted down to −12 eV, or −17 for Ba 5p, Ga 4s and Ga 4p. A shell may have gaps between its marks, so its centre is a mean and needn't be a level. Weight in a distant band can pull a mark far out, and the centre too.", "Densities of states are of both spins, and are converged to about 5%, except beside narrow peaks and in dips. Those at the Fermi level are averaged over about 0.1 eV, so beside a steep edge they take in its tail.", "The rest of the states lies in shells that aren't named, such as most elements' outer s, or in no orbital, as between the atoms. Most metals' empty p shells aren't projected on, so their neighbours' counts and shares take in part of that weight.", "The empty d shell of Ba is projected on for the shares, and not for the counts.", "The d shell of Ba is wide enough to take in part of the neighbours' states, so its weight at the Fermi level can be too high.", "These states are calculated without spin–orbit coupling, which would split Ba 5p and Ir 5d."], "values": {"filled_shells": {"Ba 5p": {"electrons_per_atom": 5.9, "centre_eV": -13.59, "lower_mark_eV": -13.9, "upper_mark_eV": -13.0}, "Rh 4d": {"electrons_per_atom": 8.4, "centre_eV": -2.86, "lower_mark_eV": -5.7, "upper_mark_eV": -1.1}, "Ir 5d": {"electrons_per_atom": 8.1, "centre_eV": -2.7, "lower_mark_eV": -5.2, "upper_mark_eV": -1.1}, "Ga 4s": {"electrons_per_atom": 1.1, "centre_eV": -6.9, "lower_mark_eV": -9.8, "upper_mark_eV": -2.4}, "Ga 4p": {"electrons_per_atom": 2.2, "centre_eV": -3.7, "lower_mark_eV": -8.5, "upper_mark_eV": -0.7}}, "states_at_the_fermi_level_per_eV_per_atom": 0.39, "mean_states_per_eV_per_atom_in_ranges_from_the_fermi_level": {"−1.5 to 0 eV": 0.59, "−0.3 to 0 eV": 0.45, "0 to 0.3 eV": 0.39, "0 to 1.5 eV": 0.37}, "shares_at_the_fermi_level_percent": {"Ir 5d": 28, "Ga 4p": 25, "Ba 5d": 23, "Rh 4d": 13, "Ga 4s": 3, "the rest": 7}, "states_at_the_fermi_level_per_eV_per_atom_of_its_element": {"Ba 5d": 0.72, "Rh 4d": 0.42, "Ir 5d": 0.44, "Ga 4s": 0.025, "Ga 4p": 0.2}}, "structure": {"cell": {"a": 4.236, "c": 28.881}, "sites": [["Ba", "3a", 0, 0, 0], ["Rh", "3b", 0, 0, 0.5], ["Ir", "6c", 0, 0, 0.2266], ["Ga", "6c", 0, 0, 0.1344], ["Ga", "6c", 0, 0, 0.4121]], "relaxed_in": "r²SCAN", "starting_structure": "a calculated one from the Alexandria database"}, "ground_state": {"method": "r²SCAN", "program": "our DFT code", "energy_above_hull_meV_per_atom": 69, "magnetic_order": "none"}, "notes_on_the_results": {"notes": ["Within 1.5 eV of the Fermi level the density of states, per eV and atom and averaged over about 0.1 eV, is highest (1.21) at the lower end of that range. Within 1.5 eV of the Fermi level it is lowest (0.27) at +0.50 eV."]}, "run_times": {"this_property": ["Our DFT code, r²SCAN single point with density of states, 2 runs (8 atoms, 10×10×10 k-mesh, 18×18×18 k-mesh for the density of states): 27 to 30 s each on 16 vCPUs (AMD EPYC).", "Of these, the runs added for the analysis of the shells (methods run: r²SCAN) used 7.2 vCPU-minutes.", "Of these, the runs added for the analysis of the Fermi level (methods run: r²SCAN) used 8.0 vCPU-minutes.", "A calculation may also rest on runs that weren't added for it."]}}